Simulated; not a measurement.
{"formula": "LiTl2Np3O12", "space_group": "R-3m", "property": "electric field gradients and quadrupole couplings", "method": {"name": "r²SCAN", "program": "dft", "known_error": "In our tests on 74 crystals, 83 quadrupole couplings of various elements lay typically 10% from the measured ones, and within 25% four times in five, though small ones can be far off."}, "notes": ["The gradients are for atoms at rest. Vzz is the tensor's principal value of largest size. A coupling is the size of eQVzz/h, for the isotope's tabulated quadrupole moment Q (Stone, IAEA, INDC(NDS)-0833, 2021). A site's number counts its element's sites in the structure's order. The gradients are calculated with harder PAW data than usual, which can change the gradients at elements other than Np by about a tenth.", "Spin–orbit coupling is left out, which can move the gradients at and beside Tl and Np. In our tests it moved some heavy elements' by next to nothing, and Bi's in Bi₂Se₃ by over half.", "The remaining notes are on the crystal's structure and ground state.", "The ground state's two gaps alone don't show whether spin–orbit coupling has inverted the bands.", "Where empty 5f levels set the gap, that in r²SCAN can be far narrower than a hybrid functional's, and we haven't tested it against measurement.", "With spin–orbit coupling a gap in r²SCAN is usually too narrow, unless the bands are inverted, so it needn't be nearer the real one than the gap without."], "caution": "Some of these results are doubtful; see the notes after them.", "structure": {"cell": {"a": 7.844, "c": 17.142}, "sites": [["Li", "3a", 0, 0, 0], ["Tl", "6c", 0, 0, 0.39], ["Np", "9d", 0.5, 0, 0.5], ["O", "18h", 0.1263, 0.8737, 0.9335], ["O", "18h", 0.1326, 0.8674, 0.1941]], "relaxed_in": "r²SCAN", "starting_structure": "a calculated one from the Alexandria database"}, "values": {"sites": {"Li": {"Vzz_1e21_V_per_m2": 0.029, "asymmetry": 0.0, "isotope": "7Li", "quadrupole_coupling_size_MHz": 0.028, "highest_NQR_line_MHz": 0.014}, "Tl": {"Vzz_1e21_V_per_m2": 2.66, "asymmetry": 0.0}, "Np": {"Vzz_1e21_V_per_m2": 122, "asymmetry": 0.3, "Vzz_axis": "towards a neighbouring O"}, "O1": {"Vzz_1e21_V_per_m2": 2.94, "asymmetry": 0.26, "isotope": "17O", "quadrupole_coupling_size_MHz": 1.82, "highest_NQR_line_MHz": 0.539}, "O2": {"Vzz_1e21_V_per_m2": -3.28, "asymmetry": 0.81, "isotope": "17O", "quadrupole_coupling_size_MHz": 2.03, "highest_NQR_line_MHz": 0.554}}}, "ground_state": {"method": "r²SCAN", "program": "dft", "energy_above_hull_meV_per_atom": 87, "magnetic_order": "none"}, "notes_on_the_results": {"notes": ["Where the asymmetry is near 1, Vzz's sign and axis say little."]}, "run_times": {"this_property": ["r²SCAN single point with electric field gradients (18 atoms, 5×5×5 k-mesh, 800 eV cutoff): 84 s on 4 vCPUs (Intel Xeon)."]}}